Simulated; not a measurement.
{"formula": "BAsO4", "space_group": "I-4", "property": "phonon spectrum", "method": {"name": "harmonic phonons by finite displacements in r²SCAN", "program": "The DFT code for the forces and phonopy 4.13 for the interpolation, with our own scripts for the force constants and sums", "known_error": "In our tests of r²SCAN on insulators without moments, the highest optical frequency at Γ, without any longitudinal shift, was typically 1.3% from the measured one (91 crystals) and the entropy at 298 K 1.2% (62), with nine in ten within about 6 and 4%, but one soft polar mode was 30% too low."}, "notes": ["The force constants are from frozen waves at 10 distinct wavevectors, on a superlattice that is at least 12 Å across.", "The LO–TO splitting is from Born charges and ε∞ found by perturbation theory with r²SCAN.", "The optical frequencies at Γ are without the shift of the longitudinal modes.", "The sums over the modes are given whether or not the crystal survives to each temperature, and leave out anharmonicity and thermal expansion.", "An instability between the calculated wavevectors could be missed, as could a weak one to a uniform strain.", "The Debye temperature is that of a Debye spectrum with the same mean frequency, and can lie far from the usual one, which rests on the sound waves.", "The dispersion's lines are in the reciprocal axes of the conventional cell, and run from Γ up to the wave that doubles the primitive cell. A point with * is interpolated, which is least sure for the lowest branches, and can make a real mode imaginary. At ζ = 0 the longitudinal modes have their shift for that direction.", "Wavevectors q are in the reciprocal axes of the conventional cell.", "The remaining notes are on the crystal's structure and ground state.", "The gap in r²SCAN is typically 20 to 30% too narrow, by our tests."], "values": {"has_imaginary_modes": false, "highest_frequency_cm-1": 1112, "optical_frequencies_at_gamma_cm-1": [216, 216, 369, 390, 479, 479, 495, 579, 803, 844, 844, 902, 921, 921, 980], "highest_longitudinal_frequency_at_gamma_cm-1": 1112, "frequencies_at_zone_boundary_cm-1": {"q = (1/2, 0, 1/2)": [78, 84, 227, 244, 256, 328, 373, 440, 446, 550, 561, 800, 831, 864, 905, 936, 1015, 1083], "q = (0, 0, 1)": [93, 93, 250, 267, 267, 336, 399, 428, 428, 500, 588, 755, 864, 864, 952, 952, 1020, 1084], "q = (1/2, 1/2, 0)": [142, 144, 219, 230, 280, 294, 360, 428, 434, 556, 598, 792, 834, 852, 912, 924, 1020, 1092]}, "dispersion_cm-1": {"(ζ, 0, 0)": {"ζ = 0": [0, 0, 0, 216, 224, 369, 390, 479, 495, 511, 579, 803, 844, 851, 902, 921, 980, 1112], "ζ = 1/4*": [56, 76, 103, 224, 234, 352, 383, 454, 489, 533, 572, 809, 827, 855, 906, 927, 994, 1103], "ζ = 1/2": [83, 154, 182, 246, 252, 300, 387, 432, 469, 551, 563, 786, 838, 863, 914, 939, 1014, 1087], "ζ = 3/4*": [94, 152, 218, 248, 268, 323, 391, 425, 443, 521, 581, 761, 858, 866, 934, 952, 1018, 1083], "ζ = 1": [93, 93, 250, 267, 267, 336, 399, 428, 428, 500, 588, 755, 864, 864, 952, 952, 1020, 1084]}, "(ζ, ζ, 0)": {"ζ = 0": [0, 0, 0, 216, 224, 369, 390, 479, 495, 511, 579, 803, 844, 851, 902, 921, 980, 1112], "ζ = 1/8*": [51, 57, 66, 220, 229, 364, 383, 463, 491, 526, 580, 806, 836, 853, 903, 921, 988, 1109], "ζ = 1/4": [100, 103, 125, 232, 246, 348, 365, 444, 475, 545, 584, 811, 822, 854, 906, 922, 1004, 1102], "ζ = 3/8*": [132, 135, 175, 254, 255, 320, 355, 431, 450, 554, 593, 799, 829, 854, 910, 923, 1016, 1095], "ζ = 1/2": [142, 144, 219, 230, 280, 294, 360, 428, 434, 556, 598, 792, 834, 852, 912, 924, 1020, 1092]}, "(0, 0, ζ)": {"ζ = 0": [0, 0, 0, 216, 216, 390, 437, 479, 479, 495, 580, 803, 844, 844, 921, 921, 980, 1098], "ζ = 1/4*": [45, 45, 72, 221, 221, 390, 425, 472, 472, 503, 578, 796, 849, 849, 924, 924, 986, 1096], "ζ = 1/2": [77, 77, 144, 235, 235, 385, 405, 455, 455, 509, 578, 778, 857, 857, 934, 934, 1000, 1092], "ζ = 3/4*": [91, 91, 212, 256, 256, 359, 400, 436, 436, 505, 584, 762, 863, 863, 946, 946, 1014, 1086], "ζ = 1": [93, 93, 250, 267, 267, 336, 399, 428, 428, 500, 588, 755, 864, 864, 952, 952, 1020, 1084]}}, "density_of_states": {"bin_width_cm-1": 100, "percent_of_modes": [4, 11, 13, 11, 11, 11, 0, 5, 12, 12, 10, 0]}, "mean_frequency_cm-1": 559, "mean_frequency_by_element_cm-1": {"B": 824, "As": 340, "O": 547}, "debye_temperature_of_the_mean_frequency_K": 1072, "widest_gap_cm-1": 157, "branch_groups": [{"branches": 11, "range_cm-1": [0, 598], "kinetic_energy_percent": {"O": 72, "As": 23}}, {"branches": 3, "range_cm-1": [755, 866], "kinetic_energy_percent": {"O": 67, "B": 20, "As": 12}}, {"branches": 2, "range_cm-1": [902, 953], "kinetic_energy_percent": {"B": 62, "O": 37}}, {"branches": 1, "range_cm-1": [980, 1020], "kinetic_energy_percent": {"O": 90}}, {"branches": 1, "range_cm-1": [1082, 1112], "kinetic_energy_percent": {"B": 55, "O": 44}}], "zero_point_energy_meV_per_atom": 103.9, "vibrational_free_energy_meV_per_atom": {"50 K": 104, "100 K": 103, "200 K": 97, "298 K": 87, "600 K": 26, "1000 K": -105}, "vibrational_entropy_J_per_K_mol_atoms": {"50 K": 0.7, "100 K": 2.8, "200 K": 7.9, "298 K": 12.9, "600 K": 25.4, "1000 K": 36.8}, "isochoric_heat_capacity_J_per_K_mol_atoms": {"50 K": 1.7, "100 K": 4.8, "200 K": 10.3, "298 K": 14.5, "600 K": 20.9, "1000 K": 23.3}, "isochoric_specific_heat_at_298_K_J_per_g_K": 0.581, "mean_on_site_force_constant_N_per_m": {"B": 474, "As": 820, "O": 366}, "rms_displacement_along_one_axis_at_298_K_Å": {"B": 0.075, "As": 0.067, "O": 0.087}, "rms_displacement_along_one_axis_at_0_K_Å": {"B": 0.051, "As": 0.034, "O": 0.055}, "rms_displacement_by_axis_at_298_K_Å": {"B": {"c": 0.075, "perpendicular to c": 0.075}, "As": {"c": 0.068, "perpendicular to c": 0.066}, "O": {"c": 0.093, "perpendicular to c": 0.083}}}, "structure": {"cell": {"a": 4.486, "c": 6.813}, "sites": [["B", "2a", 0, 0, 0], ["As", "2c", 0, 0.5, 0.25], ["O", "8g", 0.1579, 0.2246, 0.1175]], "relaxed_in": "r²SCAN", "starting_structure": "a measured one from the Crystallography Open Database"}, "ground_state": {"method": "r²SCAN", "program": "dft", "energy_above_hull_meV_per_atom": 0, "magnetic_order": "none"}, "notes_on_the_results": {"notes": ["The zone's boundary is listed only where a wave doubles the cell. The softest mode there has 51% of its kinetic energy on As and 43% on O. O moves furthest.", "The remaining notes are on the crystal's structure and ground state.", "An estimate puts this formula's other structure higher. It rests on a stored DFT result in the DFT code's r²SCAN+rVV10, shifted by a fit to the scale of the DFT code's r²SCAN. Only the shift depends on a structure that a learned potential relaxed."]}, "run_times": {"this_property": ["r²SCAN single point, 98 runs: from 5 s (6 atoms, 128 k-points) to 21 s (24 atoms, 32 k-points) on 4 vCPUs (AMD EPYC), summing to 22 min.", "r²SCAN DFPT permittivity and Born charges with their ground state (6 atoms, 5×5×5 k-mesh, further k-points of its own for the field's response): 7 s on 4 vCPUs (AMD EPYC).", "phonopy, phonon spectrum and thermal properties from given force constants (6 atoms): 6 s on 4 vCPUs (AMD EPYC).", "phonopy, phonon density of states from given force constants (6 atoms): 2 s on 4 vCPUs (AMD EPYC).", "phonopy, phonon dispersion from given force constants (6 atoms): 1 s on 4 vCPUs (AMD EPYC).", "Together these used 90 vCPU-minutes."]}}